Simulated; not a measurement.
{"formula": "RbAg2FeV2O8", "space_group": "P-3", "property": "effective masses", "method": {"name": "r²SCAN+U without spin–orbit coupling or phonons, as the bare bands' conductivity masses, averaged over each edge's carriers at 300 K", "program": "The DFT code and BoltzTraP2 26.3.1"}, "notes": ["A carrier's mass is the harmonic mean over directions.", "The distance to the next band is the least at one k-point, among the states within 0.1 eV of the edge.", "The masses are averaged over magnetic domains.", "The moments are held in their order, which a real crystal may have lost at 300 K. Another order, even of nearly the same energy, can halve or double a heavy mass.", "These masses can depend strongly on the U, and with the same U two codes differed by a quarter in one of our tests. Real carriers in such a crystal may hop as small polarons, which are left out.", "The remaining notes are on the crystal's structure and ground state.", "In our tests on oxides, the gap in r²SCAN with a U missed measured ones by 0.5 eV on average, and was about as often too wide as too narrow.", "r²SCAN+U can choose the wrong magnetic order, or give one to a crystal that really has none."], "caution": "Some of these results are doubtful; see the notes after them.", "structure": {"cell": {"a": 5.465, "c": 7.428}, "sites": [["Rb", "1a", 0, 0, 0], ["Ag", "2d", "1/3", "2/3", 0.2673], ["Fe", "1b", 0, 0, 0.5], ["V", "2d", "1/3", "2/3", 0.7304], ["O", "2d", "1/3", "2/3", 0.9534], ["O", "6g", 0.0787, 0.332, 0.6572]], "relaxed_in": "r²SCAN+U (U = 2.5 eV on Fe and 1 eV on V)", "starting_structure": "a calculated one from the Materials Project"}, "values": {"electron_mass_mₑ": 5.3, "electron_masses_by_direction_mₑ": {"in the ab plane": 3.8, "along c": 32}, "electron_density_of_states_mass_mₑ": 7.2, "effective_density_of_conduction_states_at_300_K_per_cm3": 4.8e+20, "distance_to_the_next_conduction_band_of_its_spin_eV": 0.05, "hole_mass_mₑ": 4.5, "hole_masses_by_direction_mₑ": {"in the ab plane": 3.2, "along c": 26}, "hole_density_of_states_mass_mₑ": 6.6, "effective_density_of_valence_states_at_300_K_per_cm3": 4.3e+20, "distance_to_the_next_valence_band_of_its_spin_eV": 0.0}, "ground_state": {"method": "r²SCAN+U", "program": "dft", "energy_above_hull_meV_per_atom": 0, "magnetic_order": "antiferromagnetic"}, "notes_on_the_results": {"notes": ["The magnetic cell is twice as large as the crystal's primitive cell. That folds the bands, so the next band can be the same one, brought from another wavevector."], "on_the_method": {"known_error": "We have no test on magnets or on bands as narrow as its electrons' and holes', whose masses depend strongly on the functional and the U, and whose real carriers often hop as small polarons."}}, "run_times": {"this_property": ["r²SCAN+U single point with band energies, 8 runs (28 atoms, 96 k-points, spin-polarised): from 28 s (bands at 1 k-point) to 1.8 min (bands at 285 k-points) on 16 vCPUs (AMD EPYC), summing to 9.3 min.", "BoltzTraP2, band interpolation and Boltzmann transport (28 atoms, 26 bands, 598 irreducible k-points): 12 s on 4 vCPUs (AMD EPYC).", "Together these used 2.5 vCPU-hours."]}}